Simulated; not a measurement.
{"formula": "Rb2VSe2S", "space_group": "C2/m", "property": "band gap", "method": {"name": "HSE06, without phonons or spin–orbit coupling, but for the values that name the coupling", "program": "dft", "known_error": "We have no test on such crystals, and in our tests on other compounds of early transition metals HSE06 was usually wider than the measured gap, mostly an edge of absorption, by 0.4 to 1.0 eV."}, "notes": ["HSE06's band edges were sought on its k-mesh, at points where the ground state's bands lie at or near their edges, and where its own levels pointed to a narrower gap. So a place that symmetry doesn't fix is usually taken from those bands, and is only rough.", "Coordinates of k are in the reciprocal axes of the conventional cell."], "structure": {"cell": {"a": 13.627, "b": 7.042, "c": 9.842, "beta": 126.21}, "sites": [["Rb", "4i", 0.0835, 0, 0.3521], ["Rb", "4i", 0.2879, 0, 0.1796], ["V", "4i", 0.3971, 0, 0.839], ["Se", "4i", 0.2057, 0, 0.7723], ["Se", "4i", 0.3974, 0, 0.6082], ["S", "4g", 0, 0.2498, 0]], "relaxed_in": "r²SCAN+rVV10", "starting_structure": "a calculated one from the Open Quantum Materials Database"}, "values": {"band_gap_eV": 2.0, "gap_type": "indirect", "valence_top_at": "zone-boundary point k = (0.5, 0.5, −0.5)", "conduction_bottom_at": "Γ", "least_direct_gap_eV": 2.16, "least_direct_gap_at": "near k = (0, 0.43, 0)", "band_gap_with_spin_orbit_eV": 2.0}, "ground_state": {"method": "r²SCAN+rVV10", "program": "dft", "energy_above_hull_meV_per_atom": 5, "band_gap_eV": 0.85, "magnetic_order": "none"}, "notes_on_the_results": {"notes": ["Spin–orbit coupling doesn't change the gap in r²SCAN on this structure, and so is taken not to change HSE06's."]}, "run_times": {"this_property": ["HSE06 single point with band energies (12 atoms, 45 k-points, bands at 6 k-points): 43 s on 16 vCPUs (Intel Xeon).", "r²SCAN single point, 2 runs (12 atoms): 7 s (30 k-points) and 15 s (108 k-points) on 4 vCPUs (Intel Xeon).", "r²SCAN single point with band energies (12 atoms, 60 k-points, bands at 107 k-points): 25 s on 16 vCPUs (Intel Xeon).", "r²SCAN single point with band energies (12 atoms, 60 k-points, bands at 22 k-points): 13 s on 4 vCPUs (Intel Xeon).", "r²SCAN+SOC single point with band energies (12 atoms, 45 k-points, with a search for the band edges over many further k-points): 33 s on 16 vCPUs (Intel Xeon).", "Together these used 29 vCPU-minutes.", "Of these, the runs added for a study of the band edges with spin–orbit coupling (methods run: r²SCAN, r²SCAN+SOC) used 18 vCPU-minutes.", "A calculation may also rest on runs that weren't added for it."]}}